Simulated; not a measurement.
{"formula": "Sc4Ni3Pt", "space_group": "R-3m", "property": "Bader charges", "method": {"name": "r²SCAN, with Bader's analysis of the density", "program": "our DFT code", "known_error": "In our tests on over 100 crystals, our DFT code's and VASP's mean charges of an element differed by 0.01 e in the median, and by about 0.3 e at most, in perchlorates, where our DFT code's match a calculation with all the electrons."}, "notes": ["Sites are numbered by element in the order of the structure's list, and are given only where an element's atoms differ by 0.05 e or more.", "A Bader charge is not an oxidation state: in a salt it's usually smaller, and in an alloy it also counts how the atoms share the space.", "Our own script averages the atoms' charges, and gives any maximum of the density on a bond between two like atoms of a non-metal or metalloid to those atoms.", "Electrons between the atoms, as in an electride, count as an atom's unless the density has a maximum there.", "The values leave out spin–orbit coupling."], "structure": {"cell": {"a": 4.503, "c": 22.066}, "sites": [["Sc", "6c", 0, 0, 0.1223], ["Sc", "6c", 0, 0, 0.3726], ["Ni", "3a", 0, 0, 0], ["Ni", "6c", 0, 0, 0.25], ["Pt", "3b", 0, 0, 0.5]], "relaxed_in": "r²SCAN", "starting_structure": "a calculated one from the Alexandria database"}, "values": {"mean_charges_e": {"Sc": 1.54, "Ni": -1.35, "Pt": -2.11}, "charges_of_unlike_sites_e": {"Sc1": 1.56, "Sc2": 1.51, "Ni1": -1.52, "Ni2": -1.26}, "mean_basin_volumes_Å3": {"Sc": 10.6, "Ni": 19.9, "Pt": 26.9}}, "ground_state": {"method": "r²SCAN", "program": "our DFT code", "energy_above_hull_meV_per_atom": 5, "magnetic_order": "none"}, "run_times": {"this_property": ["Our DFT code, r²SCAN single point with Bader charges (8 atoms, 864 k-points): 21 s on 4 vCPUs (AMD EPYC)."]}}